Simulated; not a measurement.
{"formula": "UPtGa5", "space_group": "P4/mmm", "property": "relaxed structure and formation energy", "method": {"name": "r²SCAN", "program": "dft", "known_error": "On compounds of Pa to Cm in our tests, with or without rVV10, it missed over 50 measured formation enthalpies by 0.07 to 0.08 eV per atom and 147 volumes by 2.2% on average."}, "notes": ["A learned potential took the relaxation's first steps, and DFT finished it. No distortion of lower symmetry was looked for, except any that an order of spins or orbitals brings, so the crystal may be unstable against one.", "The values with spin–orbit coupling rest on a further run, with no atom moved and the spins started along c. All the others leave it out. With Pa to Cm we haven't tested the coupling's effect on the formation energy, which can differ much between functionals.", "The hull is built from a list of measured and predicted phases of these elements, in the same method. Most of those were relaxed by a learned potential and then loosely by DFT, which in a few left the potential's cell as it was.", "In our tests the cohesive energies of 22 transition metals missed by 0.4 eV per atom on average, and a compound carries its elements' errors in proportion.", "In our tests the cohesive energies of Th to Cm missed by up to 1 eV per atom.", "The states at the Fermi level are averaged over about 0.1 eV.", "A label such as Ga1 counts that element's sites, in the structure's order.", "The formation energy is relative to α-U, fcc Pt and α-Ga.", "Our list of phases has no other structure of this formula, so none was compared.", "A partly filled 5f shell has several states in r²SCAN, and a calculation can end in one that is up to 0.1 eV per atom above the lowest, with another gap and another ranking of the magnetic orders. In our tests, r²SCAN's volumes for metals with moments on uranium ran from 4% too small to 7% too large.", "The moments on uranium are the spins alone, without the orbital moment, which opposes the spin and is usually as large or larger. The real moments on uranium, and their order, may be quite different, and in many such metals they vanish.", "Uranium has no stable isotope, so this crystal is radioactive.", "DFT can miss strong correlation in the 5f bands of uranium, so the real states at the Fermi level may be quite different.", "r²SCAN can give a metal moments that are too large, or that the real one lacks, and can choose the wrong order."], "values": {"formation_energy_eV_per_atom": -0.543, "energy_above_hull_meV_per_atom": 0, "cohesive_energy_eV_per_atom": 4.16, "band_gap_eV": 0.0, "states_at_fermi_level_per_eV_per_atom": 0.41, "unenhanced_sommerfeld_coefficient_mJ_per_K2_per_mol_of_atoms": 0.96, "density_g_per_cm3": 10.09, "volume_Å3_per_atom": 18.39, "magnetic_order": "antiferromagnetic", "kind_of_order_is_decided_in_this_method": true, "net_moment_μB_per_formula_unit": 0.0, "formation_energy_with_spin_orbit_eV_per_atom": -0.538, "band_gap_with_spin_orbit_eV": 0.0, "states_at_fermi_level_with_spin_orbit_per_eV_per_atom": 0.44, "dimensions_of_bonding": 3, "is_polar": false, "nearest_neighbours_Å": {"Pt–Ga": 2.57, "Ga–Ga": 2.79, "U–Ga": 2.97}, "neighbours": {"U": "12 Ga (8 at 2.97 and 4 at 3.06 Å)", "Pt": "8 Ga at 2.57 Å [cube]", "Ga1": "8 Ga at 2.97 Å and 4 U at 3.06 Å [cuboctahedron]", "Ga2": "2 Pt at 2.57 Å, 7 Ga (1 at 2.79, 2 at 2.97 and 4 at 3.06 Å) and 2 U at 2.97 Å"}, "shortest_distances_of_other_pairs_Å": {"U–Pt": 3.44}, "lowest_mixture_of_other_formulas": [{"formula": "U2PtGa8", "space_group": "P4/mmm", "share_of_atoms": 0.786, "formation_energy_eV_per_atom": -0.489, "structure_is_from": "Alexandria"}, {"formula": "PtGa2", "space_group": "Fm-3m", "share_of_atoms": 0.214, "formation_energy_eV_per_atom": -0.63, "structure_is_from": "the Materials Project"}], "energy_above_that_mixture_meV_per_atom": -24}, "measured": ["The measured magnetic order is antiferromagnetic, with ferromagnetic coupling within the basal plane, by neutron diffraction, at low temperature (Kaneko et al., Physica B Condensed Matter, 2003).", "The measured ordered moment of its U atoms is 0.25 μB (quoted by Fujimori et al., arXiv:1110.6689, 2011). In U the orbital moment opposes the spin and is often the larger, so the measured moment can't be compared with a calculated spin, and any nearness of the two is chance.", "The measured Néel temperature is 26 K (quoted by Kaneko et al., Physica B Condensed Matter, 2003).", "The measured Sommerfeld coefficient is 57 mJ/K² per mole of formula units (quoted by Kato et al., Acta Physica Polonica B, 2003).", "A real order can be non-collinear, or repeat over a longer distance than any of the few arrangements that are calculated.", "An ordered moment that is measured by neutrons includes the orbital part, and in an antiferromagnet is lowered by zero-point fluctuations of the spins, while a calculated one is the spin within a sphere.", "Measured: Sommerfeld coefficient 8.14 mJ/(K² mol of atoms)."], "structure": {"cell": {"a": 4.327, "c": 6.873}, "sites": [["U", "1a", 0, 0, 0], ["Pt", "1b", 0, 0, 0.5], ["Ga", "1c", 0.5, 0.5, 0], ["Ga", "4i", 0, 0.5, 0.297]], "relaxed_in": "r²SCAN", "before_relaxation": {"source": "a calculated one from the Materials Project", "space_group": "P4/mmm", "cell": {"a": 4.337, "c": 6.859}, "sites": [["U", "1a", 0, 0, 0], ["Pt", "1b", 0, 0, 0.5], ["Ga", "1c", 0.5, 0.5, 0], ["Ga", "4i", 0, 0.5, 0.2969]]}}, "notes_on_the_results": {"notes": ["The relaxed crystal is itself among the listed phases, one from the Materials Project, and the Materials Project or the COD lists a sample in its space group."]}, "run_times": {"relaxation_and_ground_state": ["r²SCAN single point, 10 runs: from 15 s (7 atoms, 384 k-points, light settings) to 69 s (7 atoms, 640 k-points, spin-polarised) on 4 vCPUs (AMD EPYC), summing to 7.6 min.", "r²SCAN single point, 3 runs (14 atoms, spin-polarised): from 26 s (192 k-points, light settings) to 48 s (392 k-points) on 16 vCPUs (AMD EPYC), summing to 1.8 min.", "r²SCAN relaxation, 2 runs (spin-polarised): 43 s (7 atoms, 294 k-points, 5 steps) and 63 s (14 atoms, 147 k-points, 4 steps) on 16 vCPUs (AMD EPYC).", "r²SCAN single point with band energies (14 atoms, 392 k-points, bands at 99 k-points, spin-polarised): 62 s on 16 vCPUs (AMD EPYC).", "r²SCAN single point with density of states (14 atoms, 75 k-points, 600-point k-mesh for the density of states, spin-polarised): 31 s on 16 vCPUs (AMD EPYC).", "r²SCAN+SOC single point with density of states (14 atoms, 75 k-points, 600-point k-mesh for the density of states): 2.5 min on 16 vCPUs (AMD EPYC).", "Together these used 2.5 vCPU-hours."]}}